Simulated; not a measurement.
{"formula": "LiFe2F6", "space_group": "P4_2nm", "property": "electric field gradients and quadrupole couplings", "method": {"name": "r²SCAN+U (U = 2.5 eV on Fe)", "program": "dft", "known_error": "In our tests on 74 crystals, none a known magnet or with a U, 83 quadrupole couplings lay typically 10% from the measured ones, but small ones can be far off, and in four salts with nearly degenerate d orbitals Fe's Mössbauer splittings were mostly 1.6 to 3 times too large."}, "notes": ["The gradients are for atoms at rest. Vzz is the tensor's principal value of largest size. A coupling is the size of eQVzz/h, for the isotope's tabulated quadrupole moment Q (Stone, IAEA, INDC(NDS)-0833, 2021). A site's number counts its element's sites in the structure's order.", "The gradients are those of the magnetic state, whose order, uneven filling of the orbitals or slight distortion can give a site a gradient or an asymmetry that the structure's symmetry forbids. Where it makes a site's atoms differ, the largest is given. An NQR line leaves out the hyperfine field of that order, which would split it.", "The remaining notes are on the crystal's structure and ground state.", "In our tests on five chlorides and bromides, the gap in r²SCAN with a U was up to 1.5 eV too narrow. We have tested no fluoride, whose gap may be several eV too narrow.", "r²SCAN+U can choose the wrong magnetic order, or give one to a crystal that really has none."], "caution": "The crystal's structure or ground state is in some doubt; see the notes after the results.", "values": {"sites": {"Li": {"Vzz_1e21_V_per_m2": -0.067, "asymmetry": 0.28, "Vzz_axis": "at right angles to c (towards a neighbouring F)", "isotope": "7Li", "quadrupole_coupling_size_MHz": 0.064, "highest_NQR_line_MHz": 0.033}, "Fe1": {"Vzz_1e21_V_per_m2": 18.4, "asymmetry": 0.23}, "Fe2": {"Vzz_1e21_V_per_m2": 2.43, "asymmetry": 0.51}, "F1": {"Vzz_1e21_V_per_m2": -6.38, "asymmetry": 0.69}, "F2": {"Vzz_1e21_V_per_m2": 7.79, "asymmetry": 0.64}, "F3": {"Vzz_1e21_V_per_m2": 7.73, "asymmetry": 0.57}}}, "structure": {"cell": {"a": 4.666, "c": 9.287}, "sites": [["Li", "2a", 0, 0, 0], ["Fe", "2a", 0, 0, 0.3301], ["Fe", "2a", 0, 0, 0.6624], ["F", "4c", 0.1986, 0.1986, 0.5072], ["F", "4c", 0.1952, 0.1952, 0.8222], ["F", "4c", 0.2074, 0.2074, 0.1606]], "relaxed_in": "r²SCAN+U (U = 2.5 eV on Fe)", "starting_structure": "a measured one from the Crystallography Open Database"}, "ground_state": {"method": "r²SCAN+U", "program": "dft", "energy_above_hull_meV_per_atom": 0, "magnetic_order": "antiferromagnetic"}, "notes_on_the_results": {"notes": ["The remaining notes are on the crystal's structure and ground state.", "The electrons with a U may settle in several states, and this is the lowest that a search found in this cell."]}, "run_times": {"this_property": ["r²SCAN+U single point with electric field gradients (18 atoms, 192 k-points, spin-polarised): 25 s on 16 vCPUs (AMD EPYC)."]}}